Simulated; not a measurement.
{"formula": "Ga7AlP8", "space_group": "F-43m", "property": "lattice thermal conductivity", "of": {"temperature_K": 600}, "method": {"name": "the phonons' Boltzmann equation with three-phonon, four-phonon and isotope scattering, and wave-like tunnelling between branches, on forces from r²SCAN", "program": "The DFT code, phono3py 4.13 and FourPhonon 1.3, with our own scripts for the force constants", "known_error": "In our test of r²SCAN near 300 K on 44 crystals that are bonded in three dimensions, it lay typically 13% above single crystals' measured values and 50% above polycrystals', and one in ten was off by a factor of 2."}, "notes": ["The conductivity is the ordered model's. Scattering by disorder is left out, so the disordered alloy's may be several times lower, above all where it mixes unlike masses.", "The conductivity is a mean over directions, for the perfect lattice as it is at 0 K, whether or not that survives to this temperature.", "The force constants were fitted to the forces in 54 randomly displaced supercells, with Born charges found by perturbation theory with r²SCAN.", "The strongest bonds set the cubic forces' share, which says little of a loosely held atom.", "The carriers' medians are weighted by the heat that each mode carries, and that of the free path needn't be the product of the other two. These medians follow whichever modes still carry the heat, so more scattering can raise them.", "Branches are counted from the lowest at each wavevector.", "The phonons' mesh has 343 wavevectors, and a listed mode's share of the heat is that of all its equivalent wavevectors together. The modes nearest Γ also stand for the longer waves that the mesh misses, so their shares, and those of the lowest frequencies, depend on the mesh. The four-phonon rates are sampled at random, so the lifetime and share of a mode that is scattered mostly that way can be far off.", "Tunnelling between branches is in the conductivity, and is left out of the shares of the heat and of the medians. Tunnelling isn't calculated again for any figure in grains, with one isotope or without four-phonon scattering.", "The grains' walls are taken to scatter every phonon.", "This cell is nearly made up of copies of a smaller one, whose branches it folds together, so tunnelling's share isn't settled. In our test, on structures that a learned potential relaxed and with its forces, practically pure MgO, Si and AlN in cells of 16 to 64 atoms got 11 to 25% less conductivity than in their own cells, and up to 22% of it counted as tunnelling, against under 1%.", "Wavevectors q are in the reciprocal axes of the conventional cell.", "The remaining notes are on the crystal's structure and ground state.", "The gap in r²SCAN is typically 20 to 30% too narrow, by our tests."], "structure": {"cell": {"a": 10.912}, "sites": [["Ga", "4a", 0, 0, 0], ["Ga", "24g", 0.0001, 0.25, 0.25], ["Al", "4b", 0.5, 0.5, 0.5], ["P", "16e", 0.375, 0.375, 0.375], ["P", "16e", 0.875, 0.875, 0.875]], "relaxed_in": "r²SCAN", "starting_structure": "an ordered model of a disordered alloy, made by putting other elements into a structure from the Materials Project or the Crystallography Open Database and relaxing it with the learned potential PET-OMat"}, "values": {"conductivity_W_per_m_K": 27, "isotopically_pure_conductivity_W_per_m_K": 28, "conductivity_in_100_nm_grains_W_per_m_K": 8.7, "lattice_thermal_diffusivity_mm2_per_s": 14, "isochoric_heat_capacity_MJ_per_m3_K": 1.96, "heat_carriers": {"median_free_path_nm": 270, "median_speed_km_per_s": 3.2, "median_lifetime_ps": 83, "percent_of_heat_capacity_that_carries_half_the_heat": 0.91}, "frequency_below_which_heat_is_carried_cm-1": {"50%": 55, "90%": 101}, "percent_of_heat_by_frequency_cm-1": {"0 to 40": 18, "40 to 60": 34, "60 to 80": 26, "80 to 100": 11, "100 to 120": 5, "120 to 140": 2, "over 140": 3}, "percent_of_heat_by_branch": {"1": 34, "2": 25, "3": 24, "4": 5, "5": 1, "6": 1, "7 to 48": 11}, "modes_that_carry_the_most_heat": [{"branch": 3, "at": "q = (2/7, 0, 0)", "equivalent_wavevectors": 6, "frequency_cm-1": 53, "speed_km_per_s": 5.9, "lifetime_ps": 190, "percent_of_heat": 9.5}, {"branch": 3, "at": "q = (1/7, 1/7, 1/7)", "equivalent_wavevectors": 8, "frequency_cm-1": 52, "speed_km_per_s": 6.7, "lifetime_ps": 83, "percent_of_heat": 7.5}, {"branch": 2, "at": "q = (1/7, 1/7, 1/7)", "equivalent_wavevectors": 8, "frequency_cm-1": 26, "speed_km_per_s": 3.3, "lifetime_ps": 260, "percent_of_heat": 5.5}, {"branch": 1, "at": "q = (1/7, 1/7, 1/7)", "equivalent_wavevectors": 8, "frequency_cm-1": 26, "speed_km_per_s": 3.3, "lifetime_ps": 260, "percent_of_heat": 5.5}, {"branch": 1, "at": "q = (3/7, 1/7, 1/7)", "equivalent_wavevectors": 24, "frequency_cm-1": 52, "speed_km_per_s": 3.6, "lifetime_ps": 94, "percent_of_heat": 5.4}, {"branch": 1, "at": "q = (4/7, 2/7, 0)", "equivalent_wavevectors": 24, "frequency_cm-1": 63, "speed_km_per_s": 3.1, "lifetime_ps": 130, "percent_of_heat": 4.9}, {"branch": 1, "at": "q = (2/7, 2/7, 0)", "equivalent_wavevectors": 12, "frequency_cm-1": 38, "speed_km_per_s": 2.9, "lifetime_ps": 200, "percent_of_heat": 3.9}, {"branch": 1, "at": "q = (3/7, 3/7, 1/7)", "equivalent_wavevectors": 24, "frequency_cm-1": 56, "speed_km_per_s": 2.5, "lifetime_ps": 160, "percent_of_heat": 3.8}], "heat_capacity_weighted_anharmonic_linewidth_percent_of_frequency": 1.4, "cubic_forces_at_classical_thermal_displacements_percent_of_harmonic": 22, "four_phonon_percent_of_heat_carrying_phonons_scattering": 18, "tunnelling_percent_of_conductivity": null}, "ground_state": {"method": "r²SCAN", "program": "dft", "energy_above_hull_meV_per_atom": 2, "magnetic_order": "none"}, "notes_on_the_results": {"notes": ["The conductivity would be 23% higher without four-phonon scattering, and 1% lower in the relaxation-time approximation.", "Our own correction for the longest sound waves, which phono3py's mesh samples poorly, gives 16% of the conductivity.", "A separate calculation of its harmonic spectrum, by frozen waves, found no imaginary mode at its own wavevectors."]}, "run_times": {"this_property": ["Drawing of randomly displaced supercells: 1 s on 4 vCPUs (Intel Xeon).", "r²SCAN single point, 58 runs: from 7 s (48 atoms, 9 k-points) to 42 s (80 atoms, 9 k-points) on 16 vCPUs, summing to 15 min.", "r²SCAN DFPT permittivity and Born charges with their ground state (16 atoms, 4×4×4 k-mesh, 4×4×4 k-mesh for the density and further k-points of its own for the field's response): 19 s on 16 vCPUs (AMD EPYC).", "phono3py and FourPhonon, phonon Boltzmann transport with three-phonon scattering and randomly sampled four-phonon processes, after a fit of force constants to given forces (16 atoms, 343 three-phonon q-points): 71 s on 16 vCPUs (AMD EPYC).", "Together these used 4.5 vCPU-hours."]}}